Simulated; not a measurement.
{"film": "amorphous In–Ga–Zn oxide (In:Ga:Zn = 3:1:1)", "defect": "one added H", "series": "Added H atoms in amorphous In–Ga–Zn oxide (In:Ga:Zn = 3:1:1), from site to site", "method": "Plane-wave PAW DFT in our DFT code, at the one k-point (¼, ¼, ¼) and at the film's own fixed lattice. r²SCAN found the structures, with the middle of a smooth cutoff at 330 eV in the searches and then at 540 eV. HSE06, DD-PBE0 and HISS are single points at those structures, at 510 eV. DD-PBE0 has 1/ε∞ = 0.26 of exact exchange, by the film's calculated ε∞, and HISS is a double range-separated hybrid. An even number of electrons was relaxed without spin, and then tested for a lower magnetic state in r²SCAN, but in the hybrids only at saddles with a narrow gap. \"HSE06, relaxed\" is no single point, but has each structure converged again in HSE06. At each charge DFT relaxed starting structures about the site, and for a full shell that stayed there a learned potential proposed more. The lowest form at the site was taken, which needn't be the lowest in the cell. Where hops were searched, it then settled, step by step, into any lower minimum that it reaches with its electrons kept, either over less than 0.2 eV or, if that minimum is no hop away, by a way no higher than its lowest hop. Values are for the settled form unless they say otherwise. H was searched throughout one sphere, of radius 3.5 Å about an O, so its forms lie at different places. At +1 it's a hydroxyl. At −1 it was searched as H⁻ on metal, and separately as a hydroxyl beside two electrons that metals trap within 4.2 Å of the H, and a level takes the lower of those in each method unless it says otherwise. That second search mostly began by drawing two metals together as the O between them made way. It had no learned potential, hops or settling, so how fast its form arises is unknown, and charge 0 wasn't started from it. A hop moves an O or H by over 1.5 Å to another site, or changes what an H is bonded to. It keeps any trapped electrons at every minimum and saddle on its way, and in r²SCAN has a barrier back of at least 0.15 eV. Its barrier is r²SCAN's highest saddle over the start, with no zero-point energy or correction for images. Where it has several, those within 0.1 eV of that one were tested too, and some lower ones, as where its prefactor is large. Its rate adds the waiting time over any of them that lengthens the wait by a quarter or more in some method. An untested one may still be the slowest. A rate is along that one way, and counts no time in any minimum but the start. A hop's end may fall further. A single hop may be undone, so these aren't the activation energies of diffusion. Climbing-image nudged elastic bands (NEBs) ran towards the likeliest neighbouring minima. A saddle was sought at each hump, and any that converged was relaxed down both sides, until saddles, or NEBs with no hump, joined the two ends, or a few rounds had run. The lowest hops found are given, with each sort of end in turn. Rates are from harmonic transition-state theory with quantum modes and no thermal expansion, times Skodje and Truhlar's tunnelling factor for a parabolic barrier. A prefactor is one saddle's rate divided by exp(−barrier/kT), so it includes the zero-point energy, which the barrier leaves out. Every method's rate has r²SCAN's prefactor, in which any other mode within 15 cm⁻¹ of zero counts as 15. The modes are the whole cell's, at the lower cutoff. Structures and charges are r²SCAN's. In, Ga and Zn count as bonded to O within 2.65, 2.35 and 2.5 Å, and to H within 2.45, 2.2 and 2.25. A bond to O is broken or made if it passes that by 0.15 Å on both sides. Coordinates are in Å from the O, the vacant site, the H or the middle of two H.", "film's_making": "The film is modelled by 8 cubic, periodic and stoichiometric cells of 168 atoms, with no surface and no hydrogen of their own. A learned potential cooled each from a melt, at 10 K/ps from 1,900 to 700 K, at no pressure. r²SCAN relaxed the cells to zero pressure, though a cube keeps a shear stress of about 1 GPa, and aged them: it put a vacancy (neutral, and +2) or a proton at each O, or a hydride beside each metal atom, relaxed, undid that and relaxed again, and kept any form that was over 0.04 eV lower with no O–O or metal–metal bond. A wider search can still find lower ones. A sputtered or ALD film isn't made so, and its structure may differ.", "known_errors": "At 34 sites r²SCAN's search was repeated with twice the effort and another seed. Of their 50 lowest barriers, 37 stayed within 0.05 eV. The rest moved by a median of 24%, and three several-fold, mostly as the defect began in another form. At the full cutoff and with opposite finite differences, 12 hops' r²SCAN prefactors moved by 0.08 of a decade (root mean square; 20%), but the harmonic approximation itself wasn't tested. Converged again in cells eight times as large, in r²SCAN at the lower cutoff, 61 barriers moved by 0.10 eV (root mean square; 12% of their mean), and most where the defect rearranges the film widely. Nine more had saddles whose filled level lay over r²SCAN's conduction edge or within 0.3 eV of it, and at least four of those ionised. Even with their electrons kept at the defect, the nine fell by 25% on average (17% in HSE06 at those structures), and two by over 75%. At the same structures, 31 r²SCAN barriers differed in VASP by 0.05 eV (root mean square; 6%). Against the RPA at the same structures, 36 barriers of defects with H were on average 12% lower in r²SCAN, and 7 to 8% in HSE06 and DD-PBE0, while HISS's scattered by 12%. For 24 of bare vacancies, the root mean square difference was 5% in HSE06 and DD-PBE0, 10% in r²SCAN and 14% in HISS. ", "lab_check": "We found no measurement of single hops in a film, or of H⁻'s, so only H⁺'s long-range diffusion was tested. For H⁺ in crystalline In₂O₃, HSE06's diffusivity at 450 °C was 6 times the measured one, within our bar of 30 times, but its activation energy was 44% (0.21 eV) too high, which misses our bar of 25%. In amorphous InGaZnO₄, HSE06's diffusivity (a geometric mean of eight cells) was off from four measured ones by a factor of 12 (from the logarithms' root mean square), within the bar of 30, being about 12 times too low at 100 °C and 19 times too high at 400. Its activation energy was 54% (0.44 eV) over the slope through those four, which misses the bar of 25%, and the other methods' were 46 to 68% over. The search was widened after the first comparison, in which HSE06 had a factor of 14 and 61%. The four are from one study, by way of a later paper's figure, of films rich in H whose ratio we took to be 1:1:1, and don't lie on one line: deuterium's slope up to 200 °C is 0.89 eV, and H's from 300 °C is 1.29. In crystalline ZnO, where we set no bar as measured slopes disagree, HSE06's diffusivity at 300 °C was about 85 times two measured ones, which traps may lower. Models of films' anneals and transistors' drift that were built on like calculations have missed their tests against measurements.", "cell": {"atoms": "In42 Ga14 Zn14 O98", "side_Å": 12.91, "film's_density_g/cm³": 6.27}, "site": "cell 7, site 113, an O that was chosen at random, apart from its cell's others", "charges": [{"charge": "+1", "start": {"hydrogen_is": "a hydroxyl", "hydrogen": [{"nearest_O_Å": 0.982, "next_O_Å": 1.97, "between_those_O_Å": 2.94, "nearest_O's_metals": "Ga at 1.99 Å (6 O), In at 2.21 Å (5 O), In at 2.51 Å (6 O)", "Bader_charge_e": 0.61}]}, "search": "14 relaxations at neighbouring places, 22 NEBs and 28 saddles", "hops": [{"hop": "the proton moves to another O", "saddles_on_the_way": 1, "H_moves_Å": [0.92], "film's_change": {"furthest_move": "O by 0.57 Å", "move_over_0.5_Å": "1 O", "bonds_broken": "1 Ga–O", "bonds_made": "1 Zn–O"}, "saddle": {"its_unstable_mode_moves_most": "H", "hydrogen": [{"nearest_O_Å": 1.196, "next_O_Å": 1.31, "between_those_O_Å": 2.5, "nearest_O's_metals": "Zn at 2.06 Å (4 O), In at 2.16 Å (5 O), In at 2.25 Å (6 O)", "Bader_charge_e": 0.62}], "atoms_within_3.5_Å_of_the_moving_H_xyz": "H 0.00 0.00 0.00; O -0.85 0.13 -0.83; O 1.00 -0.28 0.80; In 0.72 0.03 -2.31; Zn -2.39 -0.75 0.22; O -1.15 -1.90 1.27; Ga 0.24 -0.77 2.51; O 1.84 1.62 -1.34; O 1.61 -1.69 -1.54; In 2.89 0.68 0.33; In 2.03 -2.46 0.49; In -2.01 1.55 -2.13; O -1.04 0.38 3.18", "imaginary_wavenumber_cm⁻¹": 1016}, "end": {"hydrogen_is": "a hydroxyl", "hydrogen": [{"nearest_O_Å": 0.99, "next_O_Å": 1.9, "between_those_O_Å": 2.8, "nearest_O's_metals": "Zn at 2.12 Å (4 O), In at 2.21 Å (5 O), In at 2.24 Å (6 O)", "Bader_charge_e": 0.62}]}, "end_over_the_start_eV": {"r²SCAN": 0.27, "HSE06": 0.24, "DD-PBE0": 0.23, "HISS": 0.17, "HSE06, relaxed": 0.23}, "barrier_eV": {"r²SCAN": 0.44, "HSE06": 0.45, "DD-PBE0": 0.46, "HISS": 0.48, "HSE06, relaxed": 0.45}, "barrier's_range_across_methods": {"eV": 0.04, "percent_of_their_mean": 9}, "zero-point_change_eV": -0.13, "rates": {"100 °C": {"prefactor_THz": 680.0, "log10_of_the_rate_per_second": {"r²SCAN": 8.8, "HSE06": 8.8, "DD-PBE0": 8.7, "HISS": 8.3, "HSE06, relaxed": 8.7}, "range_in_decades": 0.6, "H's_rate_over_D's": 3.5}, "250 °C": {"prefactor_THz": 220.0, "log10_of_the_rate_per_second": {"r²SCAN": 10.1, "HSE06": 10.0, "DD-PBE0": 9.9, "HISS": 9.7, "HSE06, relaxed": 10.0}, "range_in_decades": 0.4, "H's_rate_over_D's": 2.6}, "400 °C": {"prefactor_THz": 120.0, "log10_of_the_rate_per_second": {"r²SCAN": 10.8, "HSE06": 10.7, "DD-PBE0": 10.7, "HISS": 10.5, "HSE06, relaxed": 10.7}, "range_in_decades": 0.3, "H's_rate_over_D's": 2.2}}}, {"hop": "the proton moves to another O", "saddles_on_the_way": 1, "H_moves_Å": [1.64], "film's_change": {"furthest_move": "Zn by 0.62 Å", "move_over_0.5_Å": "1 Zn", "bonds_made": "1 Zn–O"}, "saddle": {"its_unstable_mode_moves_most": "H", "hydrogen": [{"nearest_O_Å": 1.221, "next_O_Å": 1.25, "between_those_O_Å": 2.44, "nearest_O's_metals": "Ga at 1.90 Å (5 O), In at 2.25 Å (6 O), In at 2.37 Å (5 O)", "Bader_charge_e": 0.61}], "atoms_within_3.5_Å_of_the_moving_H_xyz": "H 0.00 0.00 0.00; O 1.07 0.54 0.23; O -1.01 -0.73 0.08; Ga 0.58 0.47 2.07; Zn -2.36 0.51 -0.74; Zn -0.71 -2.11 -1.27; In 2.23 -1.36 -0.15; O -1.10 1.14 -2.08; O 1.74 -0.48 -2.22; O -0.79 1.67 2.39; O 2.05 -1.06 2.07; In -1.96 -1.72 1.77; O 0.92 -2.99 -0.62; O -0.28 -0.96 3.13; In 0.73 1.20 -3.00", "imaginary_wavenumber_cm⁻¹": 1045}, "end": {"hydrogen_is": "a hydroxyl", "hydrogen": [{"nearest_O_Å": 0.993, "next_O_Å": 1.78, "between_those_O_Å": 2.76, "nearest_O's_metals": "Zn at 1.97 Å (4 O), Zn at 2.07 Å (4 O), In at 2.21 Å (6 O)", "Bader_charge_e": 0.62}]}, "end_over_the_start_eV": {"r²SCAN": 0.52, "HSE06": 0.48, "DD-PBE0": 0.48, "HISS": 0.45}, "barrier_eV": {"r²SCAN": 0.74, "HSE06": 0.74, "DD-PBE0": 0.75, "HISS": 0.8, "HSE06, relaxed": 0.74}, "barrier's_range_across_methods": {"eV": 0.07, "percent_of_their_mean": 9}, "zero-point_change_eV": -0.13, "rates": {"100 °C": {"prefactor_THz": 700.0, "log10_of_the_rate_per_second": {"r²SCAN": 4.9, "HSE06": 4.8, "DD-PBE0": 4.7, "HISS": 4.0, "HSE06, relaxed": 4.9}, "range_in_decades": 0.9, "H's_rate_over_D's": 4.6}, "250 °C": {"prefactor_THz": 190.0, "log10_of_the_rate_per_second": {"r²SCAN": 7.2, "HSE06": 7.1, "DD-PBE0": 7.1, "HISS": 6.6, "HSE06, relaxed": 7.2}, "range_in_decades": 0.6, "H's_rate_over_D's": 3.0}, "400 °C": {"prefactor_THz": 98.0, "log10_of_the_rate_per_second": {"r²SCAN": 8.5, "HSE06": 8.4, "DD-PBE0": 8.4, "HISS": 8.0, "HSE06, relaxed": 8.5}, "range_in_decades": 0.5, "H's_rate_over_D's": 2.4}}, "notes": ["At the end, relaxing in HSE06 led to another structure, with a move of 0.8 Å, so that has no value."]}, {"hop": "the proton moves to another O", "saddles_on_the_way": 3, "H_moves_Å": [2.88], "film's_change": {"furthest_move": "Ga by 0.38 Å", "bonds_broken": "1 Ga–O"}, "saddle": {"its_unstable_mode_moves_most": "H", "hydrogen": [{"nearest_O_Å": 1.223, "next_O_Å": 1.24, "between_those_O_Å": 2.44, "nearest_O's_metals": "Ga at 1.96 Å (5 O), In at 2.22 Å (6 O), In at 2.26 Å (6 O)", "Bader_charge_e": 0.59}], "atoms_within_3.5_Å_of_the_moving_H_xyz": "H 0.00 0.00 0.00; O 0.11 0.08 1.22; O -0.33 -0.30 -1.15; Ga -1.72 -1.15 -0.04; O -0.04 -2.39 0.27; Ga 1.07 -1.56 1.68; In 1.33 0.58 -2.12; O -2.67 0.24 0.66; O 2.43 1.37 -0.50; In 1.80 1.53 1.56; In -1.50 1.21 2.26; O 2.68 -0.61 1.52; In 0.43 -2.57 -1.87; O 2.26 -1.34 -1.98; O 0.08 2.75 1.85", "imaginary_wavenumber_cm⁻¹": 923}, "end": {"hydrogen_is": "a hydroxyl", "hydrogen": [{"nearest_O_Å": 0.98, "next_O_Å": 1.95, "between_those_O_Å": 2.85, "nearest_O's_metals": "Ga at 2.00 Å (5 O), In at 2.25 Å (6 O), In at 2.32 Å (7 O)", "Bader_charge_e": 0.58}]}, "end_over_the_start_eV": {"r²SCAN": 0.59, "HSE06": 0.64, "DD-PBE0": 0.64, "HISS": 0.71, "HSE06, relaxed": 0.63}, "barrier_eV": {"r²SCAN": 0.85, "HSE06": 0.92, "DD-PBE0": 0.94, "HISS": 1.09, "HSE06, relaxed": 0.92}, "barrier's_range_across_methods": {"eV": 0.24, "percent_of_their_mean": 26}, "zero-point_change_eV": -0.16, "rates": {"100 °C": {"prefactor_THz": 4900.0, "log10_of_the_rate_per_second": {"r²SCAN": 4.3, "HSE06": 3.2, "DD-PBE0": 3.0, "HISS": 1.0, "HSE06, relaxed": 3.3}, "range_in_decades": 3.3, "H's_rate_over_D's": 4.3}, "250 °C": {"prefactor_THz": 1300.0, "log10_of_the_rate_per_second": {"r²SCAN": 6.9, "HSE06": 6.2, "DD-PBE0": 6.1, "HISS": 4.6, "HSE06, relaxed": 6.3}, "range_in_decades": 2.3, "H's_rate_over_D's": 2.9}, "400 °C": {"prefactor_THz": 630.0, "log10_of_the_rate_per_second": {"r²SCAN": 8.5, "HSE06": 7.9, "DD-PBE0": 7.8, "HISS": 6.6, "HSE06, relaxed": 7.9}, "range_in_decades": 1.8, "H's_rate_over_D's": 2.3}}}]}, {"charge": "−1", "start": {"hydrogen_is": "H on metal", "hydrogen": [{"nearest_O_Å": 2.509, "its_metals": "In at 1.86 Å (5 O), In at 1.93 Å (5 O)", "Bader_charge_e": -0.43}]}, "search": "43 relaxations at neighbouring places, 15 NEBs and 18 saddles", "ionising": "It can give electrons to the conduction band, as it becomes a hydroxyl. In r²SCAN the lowest such way found has its top 0.95 eV over the start. That is only an upper bound, and has no rate, since the band lies well over its true edge at this k-point.", "hops": [{"hop": "H moves among the metals", "saddles_on_the_way": 2, "H_moves_Å": [2.42], "film's_change": {"furthest_move": "In by 0.88 Å", "move_over_0.5_Å": "1 In, 1 Zn and 4 O", "bonds_broken": "4 In–O and 1 Zn–O", "bonds_made": "1 In–O"}, "saddle": {"its_unstable_mode_moves_most": "H", "hydrogen": [{"nearest_O_Å": 2.56, "its_metals": "In at 1.82 Å (4 O)", "Bader_charge_e": -0.42}], "atoms_within_3.5_Å_of_the_moving_H_xyz": "H 0.00 0.00 0.00; In 1.20 1.15 0.74; O 0.58 -2.42 -0.59; Zn -0.19 -1.82 1.92; O -0.38 2.22 1.50; O 2.77 -0.24 0.57; Zn -1.59 0.93 2.27; O 0.14 2.60 -1.70; O -2.92 -0.19 1.33; O -2.28 -2.01 -1.05; In -3.17 -0.06 -0.66; O -2.34 1.60 -1.59; In -0.83 1.08 -2.96; O -0.32 -0.37 3.23; Ga 1.06 -2.07 -2.33; O 0.29 -0.69 -3.22; In -1.26 3.07 -0.18"}, "end": {"hydrogen_is": "H on metal", "hydrogen": [{"nearest_O_Å": 2.549, "its_metals": "Zn at 1.69 Å (3 O), In at 2.00 Å (4 O)", "Bader_charge_e": -0.44}]}, "end_over_the_start_eV": {"r²SCAN": 0.21, "HSE06": 0.14, "DD-PBE0": 0.14, "HISS": 0.1, "HSE06, relaxed": 0.13}, "barrier_eV": {"r²SCAN": 0.47, "HSE06": 0.4, "DD-PBE0": 0.4, "HISS": 0.37, "HSE06, relaxed": 0.39}, "barrier's_range_across_methods": {"eV": 0.1, "percent_of_their_mean": 25}, "notes": ["It has no rates, as the start or the saddle has another imaginary mode, or the saddle none."]}]}], "note_on_the_runs": "A run of rough relaxations has up to four, with the time of all and the steps of the longest.", "run_times": ["rough r²SCAN relaxations of a search, in our DFT code, 16 runs (169 atoms): 128 to 504 s each on 8 vCPUs (AMD EPYC, Intel Xeon).", "rough r²SCAN bands, with their saddles and descents, in our DFT code, 37 runs (169 atoms): 302 to 2,590 s each on 8 vCPUs (AMD EPYC).", "r²SCAN saddle search and single point, in our DFT code, 5 runs (169 atoms): 317 to 402 s each on 8 vCPUs (AMD EPYC).", "single points in HSE06, DD-PBE0, HISS, with the search for lower states, in our DFT code, 8 runs (169 atoms): 38 to 70 s each on one H200.", "HSE06 saddle search and single point, in our DFT code, 4 runs (169 atoms): 26 to 43 s each on one H200.", "r²SCAN relaxation and single point, in our DFT code, 4 runs (169 atoms): 241 to 297 s each on 8 vCPUs (AMD EPYC).", "HSE06 relaxation and single point, in our DFT code, 4 runs (169 atoms): 21 to 34 s each on one H200.", "the whole cell's rough r²SCAN force constants, by finite differences, in our DFT code, 6 runs (169 atoms): 164 to 251 s each on one H200.", "the whole cell's rough r²SCAN force constants, by finite differences, in our DFT code (169 atoms): 184 s on one H100.", "single points in r²SCAN, HSE06, DD-PBE0, HISS, with the search for lower states, in our DFT code, 2 runs (169 atoms): 41 to 42 s each on one H100."]}